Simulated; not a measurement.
{"formula": "Sr2ZnGa", "space_group": "Fm-3m", "property": "relaxed structure and formation energy", "method": {"name": "r²SCAN", "program": "dft", "known_error": "On alloys and other crystals with few anions or none in our tests, it missed measured formation enthalpies by 0.05 eV per atom and volumes by 1.5% on average. Its competing phases and elements may have used any of our builds. Put on one zero, their energies agreed within 0.13 meV per atom in nine of ten, but about one magnetic run in fifty ended in another state."}, "notes": ["A learned potential took the relaxation's first steps, and DFT finished it. No distortion of lower symmetry was looked for, except any that an order of spins or orbitals brings, so the crystal may be unstable against one.", "The hull is built from a list of measured and predicted phases of these elements, in the same method. Most of those were relaxed by a learned potential and then loosely by DFT, which in a few left the potential's cell as it was.", "The states at the Fermi level are averaged over about 0.1 eV.", "The formation energy is relative to fcc Sr (ferromagnetic in r²SCAN, unlike the real metal; the moments lower that metal by about 8 meV per Sr atom), hcp Zn and α-Ga.", "The relaxed crystal is itself among the listed phases, one from the Materials Project."], "caution": "Some of these results are doubtful; see the notes after them.", "structure": {"cell": {"a": 7.762}, "sites": [["Sr", "8c", 0.25, 0.25, 0.25], ["Zn", "4a", 0, 0, 0], ["Ga", "4b", 0.5, 0.5, 0.5]], "relaxed_in": "r²SCAN", "before_relaxation": {"source": "a calculated one from the Materials Project", "space_group": "Fm-3m", "cell": {"a": 7.797}, "sites": [["Sr", "8c", 0.25, 0.25, 0.25], ["Zn", "4a", 0, 0, 0], ["Ga", "4b", 0.5, 0.5, 0.5]]}}, "values": {"formation_energy_eV_per_atom": -0.293, "energy_above_hull_meV_per_atom": 63, "cohesive_energy_eV_per_atom": 2.27, "band_gap_eV": 0.0, "states_at_fermi_level_per_eV_per_atom": 0.77, "unenhanced_sommerfeld_coefficient_mJ_per_K2_per_mol_of_atoms": 1.81, "density_g_per_cm3": 4.41, "volume_Å3_per_atom": 29.23, "magnetic_order": "none", "dimensions_of_bonding": 3, "is_polar": false, "nearest_neighbours_Å": {"Sr–Ga": 3.36, "Sr–Zn": 3.36}, "neighbours": {"Sr": "4 Zn at 3.36 Å, 4 Ga at 3.36 Å and 6 Sr at 3.88 Å", "Zn": "8 Sr at 3.36 Å [cube]", "Ga": "8 Sr at 3.36 Å [cube]"}, "shortest_distances_of_other_pairs_Å": {"Zn–Ga": 3.88}, "lowest_mixture_of_other_formulas": [{"formula": "Sr8Ga7", "space_group": "P2_13", "share_of_atoms": 0.536, "formation_energy_eV_per_atom": -0.481, "structure_is_from": "the Materials Project"}, {"formula": "SrZn", "space_group": "Pnma", "share_of_atoms": 0.357, "formation_energy_eV_per_atom": -0.201, "structure_is_from": "the Materials Project"}, {"formula": "SrZn2", "space_group": "Imma", "share_of_atoms": 0.107, "formation_energy_eV_per_atom": -0.246, "structure_is_from": "the Materials Project"}], "energy_above_that_mixture_meV_per_atom": 63}, "notes_on_the_results": {"notes": ["Another structure of this formula, one from Alexandria in space group P2_1/m, lies 46 meV per atom below the crystal. That structure has a formation energy of −0.339 eV per atom and 31.2 Å³ per atom, and is listed with 8 atoms in its primitive cell. On its own mesh of k-points, that structure's gap is zero in r²SCAN.", "No lower state came from starting with parallel or opposed spins."]}, "run_times": {"relaxation_and_ground_state": ["The learned potential PET-MAD, first guess at the structure, which DFT may not use (4 atoms): 40 s on 4 vCPUs (AMD EPYC).", "r²SCAN single point, 8 runs: from 5 s (4 atoms, 7×7×7 k-mesh, light settings) to 18 s (8 atoms, 256 k-points, spin-polarised, light settings) on 4 vCPUs (Intel Xeon), summing to 74 s.", "r²SCAN relaxation, 2 runs (4 atoms): 10 s (7×7×7 k-mesh, 4 steps) and 15 s (12×12×12 k-mesh, 2 steps) on 4 vCPUs (Intel Xeon).", "r²SCAN single point with band energies (4 atoms, 7×7×7 k-mesh, bands at 72 k-points): 10 s on 4 vCPUs (Intel Xeon).", "Together these used 9.9 vCPU-minutes."]}}